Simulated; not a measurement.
{"defect": "interstitial H", "place": "5.0 Å into the amorphous La₂O₃ from interface 2, amorphous La₂O₃ over amorphous HfO₂", "stack": "amorphous La₂O₃ on amorphous HfO₂", "series": ["interstitial H in a stack of amorphous La₂O₃ on amorphous HfO₂, by its depth at interface 2, amorphous La₂O₃ over amorphous HfO₂"], "model": "The clean cell has 210 atoms and is 11.0 × 11.0 Å in the plane. It repeats 13 Å of amorphous La₂O₃ and 12 Å of amorphous HfO₂, with no vacuum. The periodic stack has 13 Å of amorphous La₂O₃ and 12 Å of amorphous HfO₂, with two abrupt interfaces and no hydrogen. Both glasses were melted and quenched together, with walls to keep their cations from mixing, on the learned potential NEP89, and then annealed on the learned potential PET-MAD, while a restraint kept the layers from polarising along the normal. This one was chosen from 8 that r²SCAN relaxed, by their energies, gaps, built-in fields and odd coordinations. r²SCAN aged it by keeping whichever of 280 local disturbances lowered it, and relaxed its atoms and its period at a fixed area. It is one model of many possible local structures.", "method": "Plane-wave PAW DFT in our DFT code, with waves that fade out about a cutoff of 510 eV and end at 561, the one k-point (¼, ¼, ¼) and 0.01 eV of Gaussian smearing. The meta-GGA r²SCAN and the screened hybrid HSE06 each relaxed all the atoms, at a fixed lattice. The learned potential PET-MAD, which knows no charge, relaxed 68 starts near this site and proposed 32 forms. Rough neutral single points, and then the relaxed states' orbitals, suggested which charges could be stable with the Fermi level between about -0.3 and 5.0 eV on HSE06's scale below. No charge past ±4 was tried, nor past ±2 in a cell that differs from the clean one only by an O atom or an added H. r²SCAN relaxed the likeliest forms, and some that were built by rule, with the charge +2, +1, 0 or −1. In each charge that it held, it also relaxed any new form among the lowest two that another learned potential found from those forms and 32 or more distortions. That search had two rounds, whose starts and forms are counted together, repeats included. The second had more and other distortions, and handed up to twice as many forms to r²SCAN. HSE06 relaxed the lowest of them and further starts, with the charge +2, +1, 0 or −1. Each charge's lowest state was then solved again, in every functional, with a free spin and a search for lower electronic states. A charge counts only if it stays at the defect. Its periodic images are removed by this study's own solution of Komsa and Pasquarello's model, with a Gaussian charge and a fitted dipole between layers of calculated permittivity, lined up at the far atoms. As a check, HSE06 relaxed each state again in a cell of twice the area, without that search. A layer's band edges are calculated apart, in the same functional on a k-mesh, and lined up by the potential at its inner atoms. They are the bulk material's, and lack a thin layer's confinement, though a monolayer's are those of the lone sheet. A crystal's have r²SCAN's shift from spin–orbit coupling, which nothing else has, and a glass's lie in the tails of its bands. No energy has vibrations or temperature.", "known_errors": "Against 10 measured levels of dangling bonds at Si and SiC under SiO₂, HSE06 was 0.58 eV off on average (28% of the gap). That failed our check, as it did no better between like cases than predicting no change. On Si its +1/0 levels were on average 0.31 eV too low (28%), and its 0/−1 levels 0.13 eV too high (12%). On SiC those of a C adatom over a second-layer C, which may not be the measured centre, were 2.01 eV too high (62%). Against 46 measured levels of main-group defects in bulk crystals, placed in the middle of such stacks' channels, HSE06 gave a value for 43, and was 0.13 eV off on average (7% of the gap). That missed our marks, but beat predicting no change between like cases. Against 24 measured levels of transition metals placed likewise, HSE06 was 0.18 eV off on average (13% of the gap). That passed our check. Against 9 measured levels in insulators, which are less surely assigned, HSE06 gave a value for 7, and was 0.54 eV off on average (8% of the insulator's calculated gap), mostly too low. That missed our marks, but beat predicting no change between like cases. Against 36 measured valence offsets at insulators, HSE06 was 0.73 eV off on average (36% of their size), mostly too low. That missed our marks, but beat predicting no change between like cases. HSE06's isotropic hyperfine couplings were a median of 22% from 9 measured ones. That missed our marks, but beat predicting no change between like cases. A 4×4 k-mesh moved r²SCAN's formation energies of seven defects by up to 0.03 eV (about 1%) in a stack on Si that is 12 Å wide, and a Si vacancy's by 0.18 eV (about 5%) in one of 11 Å. The search for forms had one round unless the method says two, and it can miss a lower one, above all in a glass. After one round, a harder search put some charge over 0.1 eV lower in r²SCAN in 18 of 70 random defects, by 0.55 eV on average (19% of those formation energies) and up to 1.3. After two, a third round did so in 8 of 50 others, by 0.47 eV on average (23% of those formation energies) and up to 1.0. A state with fewer than two unpaired electrons had our DFT code's light search for lower electronic states, and its standard one lowered none of 180 such states. In 139 defects, VASP's r²SCAN levels on the same structures differed by 0.02 eV on average (0.8% of the first layer's HSE06 gap).", "notes": ["In HSE06 these atoms have left their sites in the clean stack, by up to 1.9 Å: in charge +1, O47; in charge 0, O47 and O68; in charge −1, O68. The energies and levels of such a charge include that rearrangement.", "In charge +1 the atoms ended in different forms in HSE06 and r²SCAN, so part of their difference is one of structure.", "In HSE06's charge 0 and −1 the stack has rebonded well beyond the defect, and an atom over 5 Å away has moved by over 1 Å. Its energy and levels include that rearrangement.", "In HSE06's charge 0 the H is no atom or hydride, but still a proton on an anion, and each electron beyond charge +1 lies on the stack's own atoms beside it.", "In HSE06's charge +1, 0 and −1 the atoms that have moved or rebonded reach nearly or right across the cell, so that form may need its own periodic images. A cell of twice the area gave no check of it.", "A level within about 1 eV of an edge of amorphous La₂O₃ may be that of a carrier which the glass traps by itself, beside the defect.", "In charge +1 it lies 5.5 Å into the amorphous La₂O₃ from interface 1, amorphous La₂O₃ under amorphous HfO₂."], "conventions": "Edges, levels and orbitals count from each functional's own valence edge of amorphous La₂O₃, where that layer comes nearest to the defect. A formation energy has the Fermi level there, and exchanges atoms with H₂ molecules. Atoms keep their numbers in the clean stack. The near atoms' places count from the defect's centre, with z across the layers. Each is at its periodic image nearest that, so a bond may cross the cell's edge. An IAO charge is an atom's charge in our DFT code's intrinsic atomic orbitals. A distortion includes any shift of whole layers against each other, which so small a cell can exaggerate.", "band_edges_eV": {"HSE06": {"amorphous La₂O₃": {"valence": 0.0, "conduction": 4.72}, "amorphous HfO₂": {"valence": -0.71, "conduction": 4.84}}, "HISS": {"amorphous La₂O₃": {"valence": 0.0, "conduction": 5.35}, "amorphous HfO₂": {"valence": -0.87, "conduction": 5.49}}, "TASK": {"amorphous La₂O₃": {"valence": 0.0, "conduction": 4.85}, "amorphous HfO₂": {"valence": -0.72, "conduction": 4.6}}, "r²SCAN": {"amorphous La₂O₃": {"valence": 0.0, "conduction": 3.73}, "amorphous HfO₂": {"valence": -0.61, "conduction": 3.84}}}, "lowest held charges as the Fermi level rises through the gap of amorphous La₂O₃": {"HSE06": ["+2", "+1", "−1"], "HISS": ["+2", "+1", "−1"], "TASK": ["+2", "+1", "−1"], "r²SCAN": ["+1", "−1"]}, "charge_transition_levels": [{"charges": "+2/+1", "eV": {"HSE06": 0.54, "HISS": 0.86, "TASK": 0.29, "r²SCAN": -0.12}, "against amorphous La₂O₃": {"in the gap": ["HSE06", "HISS", "TASK"], "under the valence edge": ["r²SCAN"]}, "in_HSE06": {"both_charges_can_be_the_lowest": true, "mass_weighted_distortion_angstrom_root_u": 24.2, "note": "The two charges differ in their bonds, so the distortion and any relaxation energy include that rebonding, which may have a barrier.", "from the edges of amorphous La₂O₃, eV": {"over_valence": 0.54, "under_conduction": 4.19}, "from the edges of amorphous HfO₂, eV": {"over_valence": 1.25, "under_conduction": 4.3}, "at the fixed atoms of charge +2": {"vertical_level_eV": 2.4, "relaxation_energy_eV": 1.86}}}, {"charges": "+1/0", "eV": {"r²SCAN": 3.82}, "against amorphous La₂O₃": {"in the gap": ["HSE06", "HISS", "TASK"], "over the conduction edge": ["r²SCAN"]}, "in_HSE06": {"both_charges_can_be_the_lowest": false, "mass_weighted_distortion_angstrom_root_u": 19.5, "note": "The two charges differ in their bonds, so the distortion and any relaxation energy include that rebonding, which may have a barrier.", "from the edges of amorphous La₂O₃, eV": {"under_conduction": 0.2}, "from the edges of amorphous HfO₂, eV": {"over_valence": 5.23, "under_conduction": 0.32}, "at the fixed atoms of charge 0": {"vertical_level_eV": 2.67, "relaxation_energy_eV": 1.85}}}, {"charges": "+1/−1", "eV": {"HSE06": 3.24, "HISS": 3.77, "TASK": 2.68, "r²SCAN": 2.55}, "against amorphous La₂O₃": {"in the gap": ["HSE06", "HISS", "TASK", "r²SCAN"]}, "in_HSE06": {"both_charges_can_be_the_lowest": true, "mass_weighted_distortion_angstrom_root_u": 19.5, "note": "The two charges differ in their bonds, so the distortion and any relaxation energy include that rebonding, which may have a barrier.", "from the edges of amorphous La₂O₃, eV": {"over_valence": 3.24, "under_conduction": 1.48}, "from the edges of amorphous HfO₂, eV": {"under_conduction": 1.6}}}, {"charges": "0/−1", "eV": {"r²SCAN": 1.28}, "against amorphous La₂O₃": {"in the gap": ["HSE06", "HISS", "TASK", "r²SCAN"]}, "in_HSE06": {"both_charges_can_be_the_lowest": false, "mass_weighted_distortion_angstrom_root_u": 12.6, "note": "The two charges differ in their bonds, so the distortion and any relaxation energy include that rebonding, which may have a barrier.", "from the edges of amorphous La₂O₃, eV": {"under_conduction": 2.76}, "from the edges of amorphous HfO₂, eV": {"over_valence": 2.68, "under_conduction": 2.88}, "at the fixed atoms of charge −1": {"vertical_level_eV": -0.18, "relaxation_energy_eV": 2.14}}}], "U = E(q+1) + E(q−1) − 2E(q), in eV, by q": {"+1": {"r²SCAN": 3.95}}, "charge_states": [{"charge": "+2", "in_HSE06": {"net_spin_moment_mu_B": 1, "atoms": [{"atom": "H211", "bonds_angstrom": {"O66": 0.978}, "iao_charge": 0.35}, {"atom": "O38", "bonds_angstrom": {"La29": 2.445, "La23": 2.502, "La18": 2.651, "La10": 2.794, "La13": 3.08}, "iao_charge": -0.53, "iao_charge_in_the_clean_stack": -0.69}, {"atom": "O51", "bonds_angstrom": {"La2": 2.442, "La29": 2.457, "La18": 2.481, "La23": 2.568}, "bond_angles_degrees": [94.4, 98.0, 102.5, 108.0, 118.5, 127.7], "iao_charge": -0.61, "iao_charge_in_the_clean_stack": -0.7}, {"atom": "La9", "bonds_angstrom": {"O207": 2.31, "O53": 2.391, "O168": 2.421, "O188": 2.458, "O48": 2.459, "O209": 2.507}, "iao_charge": 1.11, "iao_charge_in_the_clean_stack": 1.11}, {"atom": "O52", "bonds_angstrom": {"La36": 2.354, "La34": 2.358, "La23": 2.474, "La33": 2.542}, "bond_angles_degrees": [95.1, 95.9, 96.9, 98.1, 121.3, 137.0], "iao_charge": -0.71, "iao_charge_in_the_clean_stack": -0.74}, {"atom": "La23", "bonds_angstrom": {"O86": 2.34, "O138": 2.416, "O74": 2.442, "O52": 2.474, "O38": 2.502, "O51": 2.568}, "iao_charge": 1.13, "iao_charge_in_the_clean_stack": 1.11}, {"atom": "O44", "bonds_angstrom": {"La18": 2.412, "La36": 2.425, "La13": 2.582, "La6": 2.788}, "bond_angles_degrees": [86.7, 87.8, 93.4, 111.6, 122.0, 156.6], "iao_charge": -0.77, "iao_charge_in_the_clean_stack": -0.76}, {"atom": "La28", "bonds_angstrom": {"O71": 2.387, "O49": 2.405, "O166": 2.465, "O87": 2.491, "O69": 2.563, "O43": 2.659}, "iao_charge": 1.2, "iao_charge_in_the_clean_stack": 1.21}], "new_bonds_angstrom": {"La1–O50": 2.77, "La23–O52": 2.47, "La26–O64": 2.62, "La35–O80": 2.96, "O66–H211": 0.98}, "broken_bonds_angstrom": {"La9–O52": 3.55, "La23–O44": 3.37, "La28–O64": 3.88, "Hf92–O194": 3.07}, "largest_move_of_a_host_atom_angstrom": {"within 5 Å": 0.85, "beyond": 0.77}, "hirshfeld_spins": {"O38": 0.57, "O51": 0.37}, "hyperfine_couplings_MHz": [{"atom": "O38", "isotope": "O-17", "isotropic": -57.2, "principal_values": [-247.4, 37.7, 38.1]}, {"atom": "O51", "isotope": "O-17", "isotropic": -63.4, "principal_values": [-191.0, 0.2, 0.6]}, {"atom": "La2", "isotope": "La-139", "isotropic": 90.3, "principal_values": [72.1, 72.5, 126.2]}, {"atom": "La10", "isotope": "La-139", "isotropic": -0.6, "principal_values": [-5.9, -5.8, 10.0]}], "localised_orbitals": [{"eV": 2.18, "spin": "down", "filling": 0.0, "share_on_the_near_atoms": 0.38, "largest_shares": {"O38": 0.51, "O51": 0.33}}], "included_correction_for_periodic_images_eV": 0.15, "near_atoms_angstrom": {"H211": [0.18, 0.03, 0.25], "O66": [-0.15, -0.61, -0.4], "O68": [1.12, 1.41, 1.03], "La7": [0.67, 2.28, -1.1], "O51": [0.27, 2.12], "La36": [-2.34, -0.34, -1.76], "La18": [-1.31, -2.08, 1.69], "La8": [2.97, -0.01, 0.64], "La1": [0.92, -2.44, -1.67], "La2": [-0.5, 2.2, 2.39], "O168": [-0.96, 1.54, -2.75], "O70": [2.7, 1.28], "O79": [-1.06, 3.22, 0.25], "O44": [-2.84, -2.11, -0.18], "O181": [0.48, -3.41, 0.9], "O73": [2.87, -2.21, -0.52], "O184": [-0.94, -1.51, -3.39], "O77": [2.39, -1.25], "O52": [-3.69, 1.49, -1.12], "La23": [-4.3, 0.64, 1.12], "O38": [-3.57, -1.15, 2.71], "La34": [-3.35, 3.72, -0.45], "O138": [5.09, -0.13, -0.52], "La29": [-2.44, 0.05], "O86": [4.61, 1.0, 2.1], "O74": [-3.99, 2.96, 1.8], "La6": [-2.76, -4.1, -2.13], "La33": [4.92, 1.72, -1.94], "La9": [-2.39, 3.0, -4.06], "La13": [-4.33, -3.72, 1.19], "La10": [4.76, -1.02, 3.5], "O209": [-0.8, 2.0, -5.72], "O207": [-3.06, 4.65, -2.59], "O71": [2.75, -4.22, 3.94], "O48": [-3.49, 1.59, -5.74], "O53": [-1.0, 4.64, -5.11], "O43": [4.46, 3.49, 4.35], "O49": [-5.07, -2.8, 4.89], "O69": [-5.45, 2.63], "O188": [-3.78, 4.4, -5.53], "O166": [-3.99, 5.02, 5.31], "La28": [4.81, -4.93, 4.91], "O87": [5.11, -5.31, 7.35]}}, "change of HSE06's formation energy in a cell of twice the area, eV": -0.03, "higher_forms_without_the_electronic_search": {"HSE06": [{"eV_higher": 0.27, "net_spin_moment_mu_B": 1, "new_bonds_angstrom": {"La18–H211": 2.64, "La24–O70": 2.82, "O66–H211": 0.97}}], "r²SCAN": [{"eV_higher": 0.11, "net_spin_moment_mu_B": 1, "new_bonds_angstrom": {"La18–H211": 2.62, "La24–O70": 2.86, "O66–H211": 0.98}}]}}, {"charge": "+1", "formation_energy_eV": {"HSE06": -3.14, "HISS": -3.74, "r²SCAN": -2.36}, "in_HSE06": {"net_spin_moment_mu_B": 0, "atoms": [{"atom": "H211", "bonds_angstrom": {"O77": 0.979, "La8": 2.484}, "bond_angles_degrees": [91.8], "iao_charge": 0.35}, {"atom": "La4", "bonds_angstrom": {"O37": 2.326, "O166": 2.332, "O69": 2.364, "O74": 2.401, "O40": 2.425}, "iao_charge": 1.03, "iao_charge_in_the_clean_stack": 1.1}, {"atom": "O47", "bonds_angstrom": {"La21": 2.331, "La2": 2.361, "La17": 2.52, "La26": 2.566}, "bond_angles_degrees": [92.7, 96.9, 100.8, 105.0, 107.9, 141.6], "iao_charge": -0.72, "iao_charge_in_the_clean_stack": -0.78}, {"atom": "La10", "bonds_angstrom": {"O204": 2.356, "O86": 2.392, "O193": 2.396, "O39": 2.448, "O38": 2.509}, "iao_charge": 1.07, "iao_charge_in_the_clean_stack": 1.05}, {"atom": "O77", "bonds_angstrom": {"H211": 0.979, "La15": 2.603, "La18": 2.719, "La11": 2.86}, "bond_angles_degrees": [92.3, 94.8, 96.7, 97.7, 112.0, 150.2], "iao_charge": -0.78, "iao_charge_in_the_clean_stack": -0.73}, {"atom": "La13", "bonds_angstrom": {"O204": 2.375, "O37": 2.383, "O38": 2.464, "O76": 2.487, "O69": 2.536, "O44": 2.65}, "iao_charge": 1.12, "iao_charge_in_the_clean_stack": 1.11}, {"atom": "O41", "bonds_angstrom": {"La25": 2.362, "La6": 2.51, "La31": 2.545, "La27": 2.602}, "bond_angles_degrees": [88.2, 99.0, 99.8, 106.0, 111.0, 148.7], "iao_charge": -0.76, "iao_charge_in_the_clean_stack": -0.76}, {"atom": "La14", "bonds_angstrom": {"O181": 2.271, "O57": 2.348, "O79": 2.364, "O197": 2.447, "O76": 2.451}, "iao_charge": 1.09, "iao_charge_in_the_clean_stack": 1.14}], "new_bonds_angstrom": {"La8–H211": 2.48, "La17–O47": 2.52, "La27–O41": 2.6, "La29–O75": 2.62, "O77–H211": 0.98}, "broken_bonds_angstrom": {"La4–O47": 4.11, "La10–O77": 3.44, "La13–O41": 4.05, "La14–O47": 4.86, "La16–O193": 3.24, "La18–O37": 3.58}, "largest_move_of_a_host_atom_angstrom": {"within 5 Å": 1.9, "beyond": 0.93}, "included_correction_for_periodic_images_eV": 0.05, "near_atoms_angstrom": {"O66": [-0.17, -0.56, -0.59], "La18": [-0.93, -1.63, 1.47], "La7": [0.66, 2.2, -0.84], "O68": [1.54, 1.35], "H211": [1.45, -0.14, 2.27], "O51": [-1.83, 0.44, 2.08], "La36": [-2.3, -0.23, -1.84], "La1": [0.88, -2.27, -1.7], "O77": [1.57, -1.1, 2.38], "La8": [3.15, -0.04, 0.46], "O168": [-0.79, 1.63, -2.67], "O44": [-2.91, -1.69, 0.0], "La2": [-0.36, 2.19], "O181": [0.49, -3.4, 0.68], "O79": [-1.02, 3.47, 0.59], "O73": [2.96, -2.25, -0.65], "O184": [-0.97, -1.36, -3.5], "O57": [-0.48, -4.16, -2.1], "La11": [2.76, -3.56, 1.54], "O197": [1.17, 4.46, -1.54], "O38": [-3.83, 2.77], "La15": [1.02, -1.11, 4.92], "O86": [4.73, 0.69, 2.01], "O74": [-4.12, 2.86, 1.64], "La14": [-0.39, -5.35, -0.08], "La6": [-2.87, -4.02, -2.31], "O47": [0.65, 3.56, 4.19], "O204": [4.78, -2.42, 1.58], "La13": [-4.1, -3.49, 1.54], "O76": [-2.79, -4.87, -0.06], "O40": [-2.49, 2.38, 4.46], "La25": [4.93, -2.13], "O193": [3.14, -0.12, 4.96], "O37": [-2.49, -4.47, 2.99], "La10": [4.8, -1.14, 3.56], "La17": [2.63, 2.23, 5.01], "La4": [-3.28, 4.37, 3.31], "La31": [3.68, 5.19, -1.49], "La26": [-0.81, 2.82, 6.16], "O39": [-4.77, 0.23, 5.0], "La21": [1.02, -5.2, 4.73], "O41": [-5.36, -4.37, -2.21], "O49": [-5.07, -2.93, 5.01], "O69": [-5.23, -5.49, 2.61], "O166": [-4.12, 4.91, 5.42], "La27": [5.25, -5.2, -4.65]}}, "higher_forms_without_the_electronic_search": {"HSE06": [{"eV_higher": 0.04, "net_spin_moment_mu_B": 0, "new_bonds_angstrom": {"La18–H211": 2.65, "O66–H211": 0.97}}], "r²SCAN": [{"eV_higher": 0.08, "net_spin_moment_mu_B": 0, "new_bonds_angstrom": {"La8–H211": 2.5, "La17–O47": 2.55, "La18–O77": 2.81, "La26–O47": 2.55, "La27–O41": 2.63, "La29–O75": 2.68, "O77–H211": 0.98}, "broken_bonds_angstrom": {"La4–O47": 4.09, "La10–O77": 3.37, "La13–O41": 3.99, "La14–O47": 4.82, "La18–O37": 3.52}}, {"eV_higher": 0.22, "net_spin_moment_mu_B": 0, "new_bonds_angstrom": {"La8–H211": 2.52, "La18–O77": 3.01, "La27–O41": 2.68, "O77–H211": 0.98}, "broken_bonds_angstrom": {"La10–O77": 3.2, "La14–O47": 4.04, "La18–O37": 3.37}}, {"eV_higher": 0.36, "net_spin_moment_mu_B": 0, "new_bonds_angstrom": {"La11–H211": 2.49, "La18–H211": 2.67, "O77–H211": 0.97}}, {"eV_higher": 0.4, "net_spin_moment_mu_B": 0, "new_bonds_angstrom": {"O68–H211": 1.01}}, {"eV_higher": 0.46, "net_spin_moment_mu_B": 0, "new_bonds_angstrom": {"La8–H211": 2.64, "La11–H211": 2.35, "La26–O64": 2.86, "O73–H211": 1.04}, "broken_bonds_angstrom": {"La28–O64": 3.61}}]}}, {"charge": "0", "in_HSE06": {"net_spin_moment_mu_B": 1, "atoms": [{"atom": "H211", "bonds_angstrom": {"O66": 0.993, "La7": 2.774}, "bond_angles_degrees": [125.3], "iao_charge": 0.29}, {"atom": "La7", "bonds_angstrom": {"O70": 2.253, "O197": 2.288, "O168": 2.341, "O79": 2.42, "H211": 2.774}, "iao_charge": 0.92, "iao_charge_in_the_clean_stack": 1.03}, {"atom": "La4", "bonds_angstrom": {"O37": 2.359, "O166": 2.362, "O69": 2.369, "O74": 2.419, "O40": 2.428}, "iao_charge": 1.06, "iao_charge_in_the_clean_stack": 1.1}, {"atom": "O47", "bonds_angstrom": {"La21": 2.326, "La2": 2.376, "La26": 2.437, "La17": 2.692}, "bond_angles_degrees": [89.1, 94.7, 102.7, 103.4, 104.2, 148.9], "iao_charge": -0.72, "iao_charge_in_the_clean_stack": -0.78}, {"atom": "La6", "bonds_angstrom": {"O57": 2.399, "O76": 2.407, "O207": 2.413, "O41": 2.462, "O44": 2.529, "O83": 2.536}, "iao_charge": 1.11, "iao_charge_in_the_clean_stack": 1.12}, {"atom": "O46", "bonds_angstrom": {"La12": 2.186, "La36": 2.247, "La25": 2.417}, "bond_angles_degrees": [109.1, 111.1, 139.4], "iao_charge": -0.64, "iao_charge_in_the_clean_stack": -0.71}, {"atom": "O66", "bonds_angstrom": {"H211": 0.993, "La1": 2.429, "La36": 2.552, "La18": 2.621}, "bond_angles_degrees": [83.8, 102.6, 110.9, 115.7, 119.2, 122.2], "iao_charge": -0.76, "iao_charge_in_the_clean_stack": -0.73}, {"atom": "O68", "bonds_angstrom": {"La2": 2.425, "La17": 2.437, "La8": 2.548, "La20": 2.626}, "bond_angles_degrees": [94.3, 94.8, 95.5, 105.1, 126.7, 146.0], "iao_charge": -0.76, "iao_charge_in_the_clean_stack": -0.71}], "new_bonds_angstrom": {"La1–O50": 2.81, "La3–O81": 2.95, "La5–O207": 3.12, "La7–H211": 2.77, "La12–O180": 2.97, "La14–O207": 3.1, "La17–O68": 2.44, "La18–O77": 2.36, "La20–O68": 2.63, "La25–O44": 2.48, "La26–O47": 2.44, "La27–O41": 2.49, "O66–H211": 0.99}, "broken_bonds_angstrom": {"La4–O47": 3.83, "La6–O46": 3.61, "La7–O66": 3.44, "La7–O68": 3.91, "La10–O77": 3.62, "La13–O41": 4.11, "La14–O47": 4.71, "La18–O44": 3.86, "La23–O44": 3.23}, "largest_move_of_a_host_atom_angstrom": {"within 5 Å": 1.52, "beyond": 1.74}, "hirshfeld_spins": {"La7": 0.25, "La2": 0.21, "La8": 0.16, "H211": 0.1}, "hyperfine_couplings_MHz": [{"atom": "La7", "isotope": "La-139", "isotropic": 498.0, "principal_values": [472.2, 475.0, 546.6]}, {"atom": "La2", "isotope": "La-139", "isotropic": 307.1, "principal_values": [280.1, 282.6, 358.6]}, {"atom": "La8", "isotope": "La-139", "isotropic": 136.1, "principal_values": [117.8, 119.2, 171.2]}, {"atom": "O66", "isotope": "O-17", "isotropic": -79.1, "principal_values": [-101.4, -68.2, -67.8]}], "localised_orbitals": [{"eV": 3.12, "spin": "up", "filling": 1.0, "share_on_the_near_atoms": 0.91, "largest_shares": {"H211": 0.32, "La7": 0.15, "La2": 0.13, "La8": 0.09}}], "included_correction_for_periodic_images_eV": -0.01, "near_atoms_angstrom": {"H211": [0.0, 0.0, 0.0], "O66": [-0.4, -0.76, -0.49], "O51": [-1.57, 0.32, 2.14], "La18": [-0.6, -1.83, 1.89], "La7": [0.7, 2.44, -1.12], "La1": [1.06, -2.32, -1.65], "La36": [-2.45, -0.21, -1.91], "O77": [1.62, -1.22, 2.4], "O168": [-0.82, 1.56, -2.66], "La2": [0.05, 2.04, 2.46], "La8": [3.14, 0.16, 0.87], "O70": [2.77, 1.55, -1.03], "O79": [-0.76, 3.38, 0.56], "O181": [0.61, -3.47, 0.72], "O73": [3.05, -2.12, -0.57], "O184": [-1.14, -1.33, -3.51], "O68": [2.47, 2.13, 2.35], "O44": [-3.5, -2.17, -0.64], "O57": [-0.43, -4.06, -2.02], "O197": [1.27, 4.61, -1.56], "O74": [-3.99, 2.77, 1.6], "O46": [-0.85, -3.08], "La6": [-2.83, -4.04, -2.21], "O47": [0.51, 3.65, 4.15], "O207": [-2.14, 4.65, -2.36], "O40": [-2.51, 2.3, 4.53], "O76": [-2.71, -4.99, 0.0], "La25": [5.23, -2.03, -1.62], "O37": [-2.27, -4.56, 2.99], "La17": [2.76, 2.3, 4.76], "La20": [4.58, 3.59, 1.78], "La4": [-3.17, 4.28, 3.3], "O83": [-2.5, -3.8, -4.71], "La26": [-0.73, 2.85, 6.09], "La21": [1.06, -5.17, 4.73], "O41": [-5.26, -4.4, -2.3], "La12": [-5.15, -0.55, -5.06], "O69": [-5.08, 5.49, 2.59], "O166": [-3.95, 4.97, 5.42]}}, "higher_forms_without_the_electronic_search": {"HSE06": [{"eV_higher": 0.08, "net_spin_moment_mu_B": 1, "new_bonds_angstrom": {"La15–H211": 2.52, "La26–O47": 2.68, "La27–O41": 2.63, "O77–H211": 1.01}, "broken_bonds_angstrom": {"La13–O41": 3.99, "La14–O47": 4.08}}], "r²SCAN": [{"eV_higher": 0.06, "net_spin_moment_mu_B": 1, "new_bonds_angstrom": {"La15–H211": 2.52, "La26–O47": 2.66, "La27–O41": 2.65, "O77–H211": 1.02}, "broken_bonds_angstrom": {"La13–O41": 3.93, "La14–O47": 4.05}}, {"eV_higher": 0.39, "net_spin_moment_mu_B": 1, "new_bonds_angstrom": {"La1–H211": 2.4, "La11–H211": 2.47, "La25–H211": 2.47, "La27–O50": 2.79, "La31–O73": 2.45, "O73–H211": 1.04}, "broken_bonds_angstrom": {"La8–O73": 3.95}}]}}, {"charge": "−1", "formation_energy_eV": {"HSE06": 3.34, "HISS": 3.8, "r²SCAN": 2.74}, "in_HSE06": {"net_spin_moment_mu_B": 0, "atoms": [{"atom": "H211", "bonds_angstrom": {"La7": 2.393, "La2": 2.397, "La8": 2.41, "La18": 2.608}, "bond_angles_degrees": [97.2, 97.8, 101.5, 105.6, 125.6, 132.4], "iao_charge": -0.26}, {"atom": "La2", "bonds_angstrom": {"O47": 2.277, "O68": 2.386, "O75": 2.391, "H211": 2.397, "O51": 2.475, "O79": 2.488}, "iao_charge": 0.99, "iao_charge_in_the_clean_stack": 1.05}, {"atom": "O40", "bonds_angstrom": {"La26": 2.389, "La29": 2.4, "La30": 2.427, "La4": 2.485}, "bond_angles_degrees": [94.1, 98.3, 103.8, 105.7, 112.3, 140.6], "iao_charge": -0.7, "iao_charge_in_the_clean_stack": -0.74}, {"atom": "La6", "bonds_angstrom": {"O207": 2.339, "O57": 2.405, "O76": 2.426, "O44": 2.487, "O41": 2.51, "O83": 2.565}, "iao_charge": 1.11, "iao_charge_in_the_clean_stack": 1.12}, {"atom": "O46", "bonds_angstrom": {"La12": 2.171, "La36": 2.293}, "bond_angles_degrees": [108.5, 109.5, 139.7], "iao_charge": -0.66, "iao_charge_in_the_clean_stack": -0.71}, {"atom": "La7", "bonds_angstrom": {"O70": 2.275, "O168": 2.333, "O197": 2.348, "O79": 2.361, "H211": 2.393}, "iao_charge": 1.03, "iao_charge_in_the_clean_stack": 1.03}, {"atom": "O68", "bonds_angstrom": {"La17": 2.306, "La2": 2.386, "La20": 2.517}, "bond_angles_degrees": [101.5, 102.9, 151.1], "iao_charge": -0.75, "iao_charge_in_the_clean_stack": -0.71}, {"atom": "La8", "bonds_angstrom": {"O86": 2.351, "O70": 2.368, "H211": 2.41, "O73": 2.454, "O138": 2.465, "O77": 2.52, "O204": 3.13}, "iao_charge": 1.05, "iao_charge_in_the_clean_stack": 1.1}], "new_bonds_angstrom": {"La2–H211": 2.4, "La3–O81": 3.07, "La7–H211": 2.39, "La8–H211": 2.41, "La17–O68": 2.31, "La18–O77": 2.37, "La18–H211": 2.61, "La20–O68": 2.52, "La25–O44": 2.45, "La27–O41": 2.45, "La29–O75": 2.88}, "broken_bonds_angstrom": {"La2–O40": 3.37, "La6–O46": 3.48, "La7–O68": 4.1, "La8–O68": 3.26, "La10–O77": 3.23, "La13–O41": 4.14, "La14–O47": 4.16, "La18–O37": 4.02, "La18–O38": 3.57, "La18–O44": 4.06, "La23–O44": 3.38}, "largest_move_of_a_host_atom_angstrom": {"within 5 Å": 1.84, "beyond": 1.03}, "localised_orbitals": [{"eV": 0.18, "spin": "both", "filling": 1.0, "share_on_the_near_atoms": 0.72, "largest_shares": {"H211": 0.34, "O47": 0.12, "O66": 0.11, "O68": 0.07}}], "included_correction_for_periodic_images_eV": 0.01, "near_atoms_angstrom": {"O66": [-0.42, -0.83, -0.67], "H211": [0.95, 0.79, 0.85], "La18": [-0.27, 1.62], "La7": [0.64, 2.24, -1.03], "O51": [-1.62, 0.48, 2.13], "La1": [0.98, -2.31, -1.68], "La36": [-2.38, -0.29, -1.88], "O168": [-0.82, 1.56], "La8": [3.23, 0.03, 0.7], "O77": [1.93, -1.23, 2.46], "O70": [2.8, 1.54, -1.07], "La2": [0.07, 2.25, 2.53], "O79": [-0.79, 3.36, 0.48], "O181": [0.65, -3.39, 0.69], "O73": [3.04, -2.04, -0.6], "O184": [-1.08, -3.53], "O44": [-3.52, -2.27, -0.64], "O68": [2.44, 2.52, 2.64], "O57": [-0.42, -4.18, -2.02], "O75": [0.31, 1.02, 4.57], "O197": [1.22, 4.45, -1.57], "La29": [-2.32, -0.13, 4.32], "O46": [-4.16, -1.01, -3.12], "O138": [5.36, 0.03, -0.54], "La6": [-2.81, -4.08, -2.19], "O86": [4.94, 0.68, 2.19], "O47": [-0.32, 4.05, 3.86], "O76": [-2.62, -5.02, 0.03], "O204": [4.95, -2.47, 1.49], "O207": [-2.37, 4.63], "O40": [2.24, 4.64], "La25": [5.25, -2.1, -1.64], "La17": [2.89, 2.16, 4.88], "La20": [4.57, 3.61, 1.87], "La4": [-3.04, 4.31, 3.36], "O83": [-2.49, -3.83, -4.73], "La26": [-0.78, 2.88, 6.11], "La12": [-5.11, -0.63, -5.04], "O41": [-5.29, -4.47, -2.29], "La30": [-4.71, 2.23, 5.76]}}, "higher_forms_without_the_electronic_search": {"HSE06": [{"eV_higher": 0.08, "net_spin_moment_mu_B": 0, "new_bonds_angstrom": {"La2–H211": 2.4, "La15–H211": 2.38, "La18–H211": 2.33, "La26–O47": 2.64, "La27–O41": 2.63}, "broken_bonds_angstrom": {"La8–O70": 3.4, "La13–O41": 3.95, "La14–O47": 4.09, "La18–O37": 3.5}}], "r²SCAN": [{"eV_higher": 0.07, "net_spin_moment_mu_B": 0, "new_bonds_angstrom": {"La1–H211": 2.36, "La11–H211": 2.42, "La14–H211": 2.39, "La21–O181": 2.99, "La25–O44": 3.11, "La31–H211": 2.52}, "broken_bonds_angstrom": {"La1–O181": 3.87, "La7–O66": 3.52, "La14–O47": 3.87}}, {"eV_higher": 0.11, "net_spin_moment_mu_B": 0, "new_bonds_angstrom": {"La2–H211": 2.44, "La15–H211": 2.39, "La18–H211": 2.36, "La24–O70": 2.51}, "broken_bonds_angstrom": {"La8–O70": 3.54}}, {"eV_higher": 0.17, "net_spin_moment_mu_B": 0, "new_bonds_angstrom": {"La2–H211": 2.26, "La7–H211": 2.26, "La8–H211": 2.33, "La17–O68": 2.29, "La20–O68": 2.5, "La29–O75": 2.92}, "broken_bonds_angstrom": {"La7–O68": 4.27, "La8–O68": 3.37}}, {"eV_higher": 0.26, "net_spin_moment_mu_B": 0, "new_bonds_angstrom": {"La1–H211": 2.31, "La8–H211": 2.18, "La11–H211": 2.63, "La25–O204": 2.73, "La25–H211": 2.55, "La27–O50": 2.77, "La31–O73": 2.27}, "broken_bonds_angstrom": {"La8–O73": 4.38}}, {"eV_higher": 0.31, "net_spin_moment_mu_B": 0, "new_bonds_angstrom": {"La1–H211": 2.31, "La3–O81": 3.02, "La5–O207": 2.89, "La8–H211": 2.46, "La11–H211": 2.4, "La18–H211": 2.55, "La21–O181": 2.83, "La26–O47": 2.67, "La27–O41": 2.62, "La31–O73": 2.51}, "broken_bonds_angstrom": {"La1–O181": 4.02, "La8–O73": 3.72, "La13–O41": 3.86, "La14–O47": 3.74, "La18–O37": 3.43}}]}}], "agreement_of_the_functionals": {"formation_energies_of_one_sign": "4 of 4"}, "run_times": ["r²SCAN relaxation in our DFT code (210 atoms): 86 s on 16 vCPUs (AMD EPYC).", "search of the defect's forms with the learned potential PET-MAD, 2 runs (211 atoms): 351 to 401 s each on 16 vCPUs (AMD EPYC).", "r²SCAN single point with a search for lower states in our DFT code (210 atoms): 409 s on 16 vCPUs (AMD EPYC).", "r²SCAN rough single points on the proposed forms in our DFT code, 8 runs (211 atoms): 213 to 351 s each on 16 vCPUs (AMD EPYC 9755, Intel Xeon 6975P-C).", "r²SCAN relaxation in our DFT code, 34 runs (210 to 211 atoms): 13 to 44 s each on one H100.", "relaxations with a learned potential, and not DFT, 8 runs (211 atoms): 7 to 20 s each on one shared H100.", "r²SCAN single point with a search for lower states in our DFT code, 4 runs (211 atoms): 16 to 17 s each on one H100.", "HSE06 relaxation in our DFT code, 2 runs (210 to 420 atoms): 26 to 34 s each on one H200.", "HSE06 single point with a search for lower states in our DFT code (210 atoms): 53 s on one H200.", "HSE06 relaxation in our DFT code, 13 runs (211 to 421 atoms): 24 to 221 s each on one H100.", "HSE06 single point with a search for lower states in our DFT code, 8 runs (211 atoms): 53 to 133 s each on one H100.", "HISS single point with a search for lower states in our DFT code, 4 runs (211 atoms): 67 to 74 s each on one H100.", "HISS single point with a search for lower states in our DFT code (210 atoms): 81 s on one H200.", "TASK single point with a search for lower states in our DFT code, 4 runs (211 atoms): 16 to 18 s each on one H100.", "TASK single point with a search for lower states in our DFT code (210 atoms): 364 s on 16 vCPUs (AMD EPYC)."]}